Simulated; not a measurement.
{"formula": "TiCrAs", "space_group": "P-62m", "property": "magnetic moments under pressure", "method": {"name": "r²SCAN, from cells of slightly less and more volume with the shape and atoms relaxed, at 0 K", "program": "dft", "known_error": "In our tests of r²SCAN on three strongly magnetic metals, the net moment's fall with pressure was within 12% of the measured one in two of them, but three times too small in YFe₂, and in 29 crystals whose d ln m/d ln V was 1 or more, another meta-GGA found no magnetic order in half, and typically differed by a factor of two in the rest."}, "notes": ["The remaining notes are on the crystal's structure and ground state.", "r²SCAN puts the magnetic metals Cr, Fe and Co too low in energy beside many of their compounds, so one that has been made can seem unstable, most of all where that element is among its competing phases.", "r²SCAN can give a metal moments that are too large, or that the real one lacks, and can choose the wrong order.", "r²SCAN's large moments on Cr made several metals' volumes over 5% too large in our tests."], "caution": "Some of these results are doubtful; see the notes after them.", "structure": {"cell": {"a": 6.491, "c": 3.683}, "sites": [["Ti", "3f", 0.415, 0, 0], ["Cr", "3g", 0.7517, 0, 0.5], ["As", "1a", 0, 0, 0], ["As", "2d", "1/3", "2/3", 0.5]], "relaxed_in": "r²SCAN", "starting_structure": "a calculated one from the Materials Project"}, "values": {"log_moment_slope_with_log_volume": null, "hydrostatic_bulk_modulus_GPa": null}, "ground_state": {"method": "r²SCAN", "program": "dft", "energy_above_hull_meV_per_atom": 82, "magnetic_order": "ferrimagnetic"}, "notes_on_the_results": {"notes": ["Under pressure the cell's shape doesn't follow smoothly, so the numbers that follow may be far off, and don't count as results. With 2% less and more volume (steps of 0.02 in ln V), and the shape and atoms relaxed, in the same magnetic order, the pressure changes by +2.54 and −1.87 GPa, which is a bulk modulus of 110 GPa. Each 1% of volume changes a by 0.41% and c by 0.18%. The integral of the spin density's size, which is 1.22 μB per atom, changes by −4.72% when squeezed and by +6.02% when stretched, so d ln m/d ln V is 2.68. The net moment changes by −0.052 and +0.069 μB per formula unit."]}, "run_times": {"this_property": ["r²SCAN relaxation in a fixed cell, 7 runs (9 atoms, 896 k-points, spin-polarised): from 26 s (2 steps) to 42 s (4 steps) on 16 vCPUs (AMD EPYC), summing to 4.0 min."]}}